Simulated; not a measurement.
{"formula": "BaScTe3", "space_group": "C2/m", "property": "relaxed structure and formation energy", "method": {"name": "r²SCAN+rVV10", "program": "dft"}, "notes": ["A learned potential took the relaxation's first steps, and DFT finished it. No distortion of lower symmetry was looked for, except any that an order of spins or orbitals brings, so the crystal may be unstable against one.", "The values with spin–orbit coupling rest on a further run, with no atom moved. All the others leave it out.", "The hull is built from a list of measured and predicted phases of these elements, in the same method. Most of those were relaxed by a learned potential and then loosely by DFT, which in a few left the potential's cell as it was.", "In our tests the cohesive energies of 22 transition metals missed by 0.4 eV per atom on average, and a compound carries its elements' errors in proportion.", "A label such as Te1 counts that element's sites, in the structure's order.", "The formation energy is relative to bcc Ba, hcp Sc (ferromagnetic in r²SCAN+rVV10, unlike the real metal; the moments lower that metal by about 40 meV per Sc atom) and trigonal Te.", "Our list of phases has no other structure of this formula, so none was compared.", "Without spin–orbit coupling, a narrow gap in r²SCAN+rVV10 of a compound of Sb, Te, Hg or Tl can be too wide as well as too narrow."], "values": {"formation_energy_eV_per_atom": -1.459, "energy_above_hull_meV_per_atom": 137, "cohesive_energy_eV_per_atom": 4.25, "band_gap_eV": 1.09, "gap_is_direct": false, "least_direct_gap_eV": 1.39, "density_g_per_cm3": 5.17, "volume_Å3_per_atom": 36.28, "magnetic_order": "none", "formation_energy_with_spin_orbit_eV_per_atom": -1.452, "band_gap_with_spin_orbit_eV": 1.06, "least_direct_gap_with_spin_orbit_eV": 1.33, "dimensions_of_bonding": 3, "is_polar": false, "nearest_neighbours_Å": {"Sc–Te": 2.77, "Te–Te": 2.84, "Ba–Te": 3.39}, "neighbours": {"Ba": "7 Te at 3.39 to 3.86 Å", "Sc": "6 Te at 2.77 to 3.05 Å [ScTe₆ octahedron, angles 57 to 106°]", "Te1": "3 Sc (1 at 2.83 and 2 at 3.05 Å) and 2 Ba at 3.71 and 3.86 Å", "Te2": "1 Sc at 2.77 Å, 1 Te at 3.35 Å and 3 Ba (1 at 3.39 and 2 at 3.57 Å)", "Te3": "2 Te at 2.84 and 3.35 Å, 2 Sc at 2.93 and 3.03 Å and 2 Ba at 3.39 Å"}, "lowest_mixture_of_other_formulas": [{"formula": "BaSc2Te4", "space_group": "Pnma", "share_of_atoms": 0.7, "formation_energy_eV_per_atom": -1.666, "structure_is_from": "the Materials Project"}, {"formula": "BaTe2", "space_group": "I4/mcm", "share_of_atoms": 0.3, "formation_energy_eV_per_atom": -1.433, "structure_is_from": "the Materials Project"}], "energy_above_that_mixture_meV_per_atom": 137}, "structure": {"cell": {"a": 14.645, "b": 6.068, "c": 8.495, "beta": 106.07}, "sites": [["Ba", "4i", 0.1111, 0, 0.3436], ["Sc", "4i", 0.3444, 0, 0.0954], ["Te", "4i", 0.1479, 0, 0.9289], ["Te", "4i", 0.3512, 0, 0.4251], ["Te", "4i", 0.448, 0, 0.832]], "relaxed_in": "r²SCAN+rVV10", "before_relaxation": {"source": "a calculated one from the Alexandria database", "space_group": "C2/m", "cell": {"a": 15.955, "b": 5.925, "c": 8.442, "beta": 102.36}, "sites": [["Ba", "4i", 0.1356, 0, 0.3456], ["Sc", "4i", 0.3489, 0, 0.0937], ["Te", "4i", 0.1679, 0, 0.9431], ["Te", "4i", 0.3548, 0, 0.4302], ["Te", "4i", 0.4596, 0, 0.8309]]}}, "notes_on_the_results": {"notes": ["Through its 7 Te, Ba shares edges with 5 Ba and 5 Sc, and corners with 3 Sc. Through its 6 Te, Sc shares edges with 5 Ba and 3 Sc, and corners with 3 Ba and 2 Sc (Sc–Te–Sc 170°).", "No moments survive from a start with parallel spins.", "The band gap is indirect, from a point near k = (0.1, 0.54, 0.01) to the zone-boundary point k = (1, 0, −0.5). The least direct gap lies at a point near k = (0.53, 0.06, −0.49). Here k is in the reciprocal axes of the conventional cell."], "on_the_method": {"known_error": "On compounds with a large volume per atom in our tests, it missed measured formation enthalpies by 0.06 eV per atom and volumes by 1.7% on average. Its competing phases and elements may have used any of our builds. Put on one zero, their energies agreed within 0.13 meV per atom in nine of ten, but about one magnetic run in fifty ended in another state."}}, "run_times": {"relaxation_and_ground_state": ["The learned potential PET-MAD, first guess at the structure, which DFT may not use (10 atoms): 10 s on 4 vCPUs (Intel Xeon).", "r²SCAN+rVV10 single point, 2 runs (10 atoms): 9 s (24 k-points) and 16 s (30 k-points, spin-polarised) on 4 vCPUs (AMD EPYC).", "r²SCAN+rVV10 relaxation, 3 runs (10 atoms): from 8 s (30 k-points, 2 steps) to 20 s (30 k-points, 14 steps) on 16 vCPUs (AMD EPYC), summing to 37 s.", "r²SCAN+rVV10 single point with band energies, 3 runs (10 atoms, 30 k-points): from 7 s (bands at 33 k-points) to 9 s (bands at 79 k-points) on 16 vCPUs (AMD EPYC), summing to 24 s.", "r²SCAN+rVV10 single point with band energies (10 atoms, 30 k-points, bands at 11 k-points): 12 s on 4 vCPUs (AMD EPYC).", "r²SCAN+rVV10+SOC single point with band energies (10 atoms, 24 k-points, bands at 12 k-points): 10 s on 16 vCPUs (AMD EPYC).", "Together these used 22 vCPU-minutes."]}}